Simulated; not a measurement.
{"material": "GaN with Zn on 16.7% of the cation sites and Si on 16.7% of the cation sites, stress-free", "series": ["GaN with 8 X on cation sites and 8 Si on cation sites, in a cell of 48 formula units, stress-free: the element X changes", "GaN with 8 Zn on cation sites and 8 X on cation sites, in a cell of 48 formula units, stress-free: the element X changes", "GaN with n Zn on cation sites and n Si on cation sites, in a cell of 48 formula units, stress-free: the number n changes"], "method": "Plane-wave PAW DFT in our DFT code, with static nuclei, in a neutral periodic cell of 48 formula units, Ga32Zn8Si8N48. Structures were searched with the learned potential PET-MAD, which also proposed the steps, and relaxed on r²SCAN+rVV10's forces at the k-point (¼, ¼, ¼). Values in r²SCAN, PBEsol and LDA are each relaxed again in that functional, on its own lattice, and HSE06's are single points on the r²SCAN+rVV10 structures. Energies, gaps and charges are taken on four k-points that include Γ, after a search for lower electronic states, which also tries spin in the main method, and in the others if the gap is narrow. A gap is between the last filled and the first empty level there, a defect's included. The smooth cutoff is centred at 570 eV, or 510 eV in HSE06. The cell's size and c/a are free, and it keeps its hexagonal or cubic shape. The cations are in one fixed quasi-random arrangement. Coordinations are Hoppe's effective ones, with their weighted bond lengths. The layered structure is the wurtzite's own cell, relaxed with each column's mean buckling held at zero, so it needn't be a minimum. Rock salt and zinc blende have a quasi-random arrangement of their own. Two cells' levels are lined up by the mean electrostatic potential at their N atoms. There is no vibrational, surface or interface energy.", "known_errors": ["The checks against measurements give mean differences, for r²SCAN+rVV10 unless another method is named. Our marks were set beforehand. A value's is in brackets, and changes between compositions or stresses have to be within 50% of their size, with 80% going the right way.", "The lattice constant a, against AlScN and GaScN films: 0.8% off on 13 values (mark 1%); the changes are 31% off; 9 of 9 go the right way. This met our marks.", "The ratio c/a, against AlScN, AlBN, GaScN and ZnMgO films: 0.9% off on 20 values (mark 1.5%); the changes are 33% off; 12 of 12 go the right way. This met our marks.", "The HSE06 gap, against AlScN, AlBN, AlYN and ZnMgO films: 12% off on 13 values (mark 10%); the changes are 39% off; 7 of 8 go the right way. This missed our marks.", "The dopant's share past which rock salt is lower than wurtzite, against where it first appears in films: 33% off on 4 values (mark 25%). This missed our marks. It's 49% against 35 to 40% in AlScN, 37% against 58% in ZnMgO, and 19% against 30% in AlCrN.", "Other dopants weren't checked, nor the effects of vacancies or strain.", "VASP's r²SCAN+rVV10 differs by 1% on 7 energies (of 339 meV per formula unit on average).", "In undoped crystals, on 33 energies (of 350 meV per formula unit on average), the differences from the RPA are 3% for r²SCAN+rVV10, 5% for r²SCAN, 9% for PBEsol, 6% for LDA and 4% for HSE06.", "A doped cell's stress-free phases are searched twice, the second time harder. So a lower form may remain.", "Another quasi-random arrangement of the dopants changed 36 energies between phases by 5% on average, and 27 meV per formula unit at most."], "energy_over_the_wurtzite_phase_meV_per_formula_unit": {"layered hexagonal (held flat)": {"r²SCAN+rVV10": 483.8, "r²SCAN": 489.8, "PBEsol": 448.6, "LDA": 466.2, "HSE06": 484.3, "methods_agree_on_the_sign": "yes"}, "rock salt": {"r²SCAN+rVV10": 822.9, "r²SCAN": 872.7, "PBEsol": 766.2, "LDA": 784.3, "HSE06": 863.8, "methods_agree_on_the_sign": "yes"}, "zinc blende": {"r²SCAN+rVV10": -16.5, "r²SCAN": -15.8, "PBEsol": -17.9, "LDA": -19.8, "HSE06": -11.4, "methods_agree_on_the_sign": "yes"}}, "lowest_of_these": {"r²SCAN+rVV10": "zinc blende", "r²SCAN": "zinc blende", "PBEsol": "zinc blende", "LDA": "zinc blende", "HSE06": "zinc blende"}, "changes": {"from": "GaN, stress-free", "the layered hexagonal (held flat) phase's energy over the wurtzite phase's, in meV per formula unit": {"r²SCAN+rVV10": -6.4, "r²SCAN": -5.6, "PBEsol": -19.5, "LDA": -20.8, "HSE06": -5.4, "methods_agree_on_the_sign": "yes"}, "the rock salt phase's energy over the wurtzite phase's, in meV per formula unit": {"r²SCAN+rVV10": -68.4, "r²SCAN": -74.4, "PBEsol": -94.3, "LDA": -96.3, "HSE06": -91.3, "methods_agree_on_the_sign": "yes"}, "the zinc blende phase's energy over the wurtzite phase's, in meV per formula unit": {"r²SCAN+rVV10": -30.2, "r²SCAN": -29.8, "PBEsol": -29.5, "LDA": -30.6, "HSE06": -30.3, "methods_agree_on_the_sign": "yes"}, "the wurtzite phase's gap, in eV": {"r²SCAN+rVV10": -0.64, "r²SCAN": -0.62, "PBEsol": -0.6, "LDA": -0.63, "HSE06": -0.57, "methods_agree_on_the_sign": "yes"}, "the wurtzite phase's last filled and first empty levels, in eV": {"HSE06": [0.78, 0.2]}}, "phases": {"wurtzite": {"search": "PET-MAD relaxed 51 starts, of which 51 kept this phase, and r²SCAN+rVV10 refined 2.", "r²SCAN+rVV10": {"a_A": 3.148, "c_A": 5.127, "c_over_a": 1.629, "mean_u": 0.3763, "least_and_most_buckling_of_a_column_A": [0.54, 0.77], "volume_per_cation_site_A3": 22.01, "by_element": {"Ga": {"coordination": 3.9, "bond_A": 1.935, "bader_charge_e": 1.67}, "Zn": {"coordination": 3.9, "bond_A": 2.007, "bader_charge_e": 1.12}, "Si": {"coordination": 3.9, "bond_A": 1.772, "bader_charge_e": 3.14}, "N": {"coordination": 3.7, "bond_A": 1.901, "bader_charge_e": -1.83}}}, "r²SCAN": {"a_A": 3.155, "c_A": 5.138}, "PBEsol": {"a_A": 3.153, "c_A": 5.138}, "LDA": {"a_A": 3.124, "c_A": 5.094}, "gap_eV": {"r²SCAN+rVV10": 1.73, "r²SCAN": 1.74, "PBEsol": 1.29, "LDA": 1.5, "HSE06": 2.69}}, "layered hexagonal (held flat)": {"r²SCAN+rVV10": {"a_A": 3.275, "c_A": 4.637, "c_over_a": 1.416, "mean_u": 0.5, "least_and_most_buckling_of_a_column_A": [0.0, 0.0], "volume_per_cation_site_A3": 21.54, "by_element": {"Ga": {"coordination": 3.6, "bond_A": 1.938, "bader_charge_e": 1.7}, "Zn": {"coordination": 3.6, "bond_A": 2.009, "bader_charge_e": 1.15}, "Si": {"coordination": 3.8, "bond_A": 1.798, "bader_charge_e": 3.12}, "N": {"coordination": 3.4, "bond_A": 1.906, "bader_charge_e": -1.85}}}, "r²SCAN": {"a_A": 3.274, "c_A": 4.69}, "PBEsol": {"a_A": 3.281, "c_A": 4.66}, "LDA": {"a_A": 3.254, "c_A": 4.598}, "gap_eV": {"r²SCAN+rVV10": 1.6, "r²SCAN": 1.62, "PBEsol": 1.11, "LDA": 1.32, "HSE06": 2.55}, "last_filled_and_first_empty_levels'_shifts_from_the_wurtzite_phase_eV": {"HSE06": [0.06, -0.08]}}, "rock salt": {"search": "PET-MAD relaxed 67 starts, of which 36 kept this phase, and r²SCAN+rVV10 refined 6.", "r²SCAN+rVV10": {"a_A": 4.187, "volume_per_cation_site_A3": 18.35, "by_element": {"Ga": {"coordination": 5.7, "bond_A": 2.09, "bader_charge_e": 1.75}, "Si": {"coordination": 5.6, "bond_A": 1.921, "bader_charge_e": 3.11}, "Zn": {"coordination": 5.8, "bond_A": 2.171, "bader_charge_e": 1.22}, "N": {"coordination": 5.4, "bond_A": 2.057, "bader_charge_e": -1.89}}}, "r²SCAN": {"a_A": 4.199}, "PBEsol": {"a_A": 4.197}, "LDA": {"a_A": 4.157}, "gap_eV": {"r²SCAN+rVV10": 1.01, "r²SCAN": 1.05, "PBEsol": 0.49, "LDA": 0.47, "HSE06": 1.88}, "last_filled_and_first_empty_levels'_shifts_from_the_wurtzite_phase_eV": {"HSE06": [-0.05, -0.87]}}, "zinc blende": {"search": "PET-MAD relaxed 51 starts, of which 51 kept this phase, and r²SCAN+rVV10 refined 2.", "r²SCAN+rVV10": {"a_A": 4.445, "volume_per_cation_site_A3": 21.96, "by_element": {"Ga": {"coordination": 3.9, "bond_A": 1.937, "bader_charge_e": 1.66}, "Si": {"coordination": 3.9, "bond_A": 1.77, "bader_charge_e": 3.14}, "Zn": {"coordination": 3.9, "bond_A": 2.005, "bader_charge_e": 1.11}, "N": {"coordination": 3.7, "bond_A": 1.901, "bader_charge_e": -1.81}}}, "r²SCAN": {"a_A": 4.454}, "PBEsol": {"a_A": 4.452}, "LDA": {"a_A": 4.412}, "gap_eV": {"r²SCAN+rVV10": 1.99, "r²SCAN": 1.99, "PBEsol": 1.54, "LDA": 1.77, "HSE06": 2.94}, "last_filled_and_first_empty_levels'_shifts_from_the_wurtzite_phase_eV": {"HSE06": [-0.36, -0.11]}}}, "r²SCAN+rVV10_structure_of_the_wurtzite_phase": {"cell_A": [[9.445, 0.0, 0.0], [0.0, 10.906, 0.0], [0.0, 0.0, 10.255]], "fractional_positions": {"Ga": "0.9994 0.9929 0.9993; 0.1700 0.2488 0.0007; 0.0026 0.1666 0.2505; 0.0041 0.9967 0.5025; 0.1720 0.2493 0.5039; 0.0028 0.1654 0.7499; 0.1680 0.4173 0.7449; 0.9961 0.6658 0.2463; 0.1695 0.9166 0.2501; 0.0047 0.5007 0.5004; 0.0018 0.6670 0.7486; 0.1696 0.9120 0.7492; 0.3315 0.1643 0.2472; 0.4958 0.4189 0.2505; 0.4949 0.2492 0.5047; 0.3303 0.5019 0.0008; 0.4990 0.7498 0.9952; 0.5019 0.9208 0.2519; 0.5020 0.7539 0.5007; 0.4994 0.9158 0.7522; 0.8352 0.2514 0.9990; 0.6649 0.1696 0.2489; 0.6644 0.0031 0.5023; 0.8351 0.2480 0.5006; 0.6611 0.1703 0.7512; 0.8343 0.4171 0.7477; 0.6673 0.4990 0.9990; 0.8283 0.9182 0.2526; 0.6649 0.4996 0.5005; 0.8342 0.7529 0.5015; 0.6661 0.6655 0.7499; 0.8328 0.9189 0.7529", "Zn": "0.1671 0.4146 0.2513; 0.3364 0.9998 0.9961; 0.3343 0.9999 0.5057; 0.3366 0.1649 0.7534; 0.4981 0.4173 0.7484; 0.3345 0.6683 0.7450; 0.6650 0.0029 0.9980; 0.8269 0.7526 0.9992", "Si": "0.0016 0.5007 0.9999; 0.1707 0.7434 0.9980; 0.1618 0.7488 0.4969; 0.4980 0.2548 0.0007; 0.3346 0.6624 0.2485; 0.3278 0.4987 0.5011; 0.8351 0.4196 0.2475; 0.6676 0.6645 0.2545", "N": "0.9990 0.9960 0.1900; 0.1653 0.2470 0.1865; 0.0028 0.1656 0.4384; 0.1770 0.4240 0.4447; 0.0029 0.9988 0.6893; 0.1621 0.2532 0.6898; 0.0016 0.1646 0.9408; 0.1538 0.4236 0.9440; 0.9817 0.4983 0.1758; 0.1800 0.7382 0.1788; 0.0105 0.6698 0.4361; 0.1615 0.8954 0.4362; 0.9990 0.5016 0.6869; 0.1593 0.7483 0.6654; 0.0195 0.6551 0.9490; 0.1590 0.8913 0.9419; 0.3337 0.9958 0.1925; 0.5007 0.2563 0.1774; 0.3335 0.1714 0.4326; 0.4847 0.4292 0.4392; 0.3318 0.9929 0.6962; 0.5037 0.2507 0.6845; 0.3471 0.1816 0.9511; 0.4972 0.4107 0.9535; 0.3369 0.5146 0.1914; 0.5009 0.7312 0.2019; 0.3172 0.6609 0.4284; 0.5058 0.9134 0.4359; 0.3274 0.5009 0.6681; 0.5071 0.7495 0.6825; 0.3218 0.6691 0.9445; 0.5016 0.9094 0.9377; 0.6673 0.0042 0.1934; 0.8326 0.2677 0.1918; 0.6659 0.1732 0.4358; 0.8381 0.4200 0.4202; 0.6678 0.0030 0.6898; 0.8346 0.2508 0.6893; 0.6554 0.1884 0.9438; 0.8485 0.4266 0.9419; 0.6789 0.5056 0.2001; 0.8170 0.7431 0.2011; 0.6678 0.6643 0.4257; 0.8338 0.9181 0.4412; 0.6744 0.5019 0.6838; 0.8351 0.7494 0.6892; 0.6592 0.6591 0.9379; 0.8364 0.9187 0.9362"}}, "run_times": ["one phase's search with PET-MAD, and its r²SCAN+rVV10 relaxations in our DFT code, 6 runs (96 atoms): 119 to 874 s each on 8 vCPUs (AMD EPYC, Intel Xeon).", "one route's r²SCAN+rVV10 relaxations and elastic bands in our DFT code, with starts and steps from PET-MAD (96 atoms): 635 s on 8 vCPUs (AMD EPYC).", "r²SCAN+rVV10 single points in our DFT code, with a search for lower electronic states and Bader charges (96 atoms): 894 s on 8 vCPUs (Intel Xeon).", "the phases, bands and saddle relaxed again in r²SCAN, in our DFT code, with steps from PET-MAD (96 atoms): 1,681 s on 8 vCPUs (Intel Xeon).", "r²SCAN single points in our DFT code, with a search for lower electronic states (96 atoms): 108 s on 8 vCPUs (AMD EPYC).", "the phases, bands and saddle relaxed again in PBEsol, in our DFT code, with steps from PET-MAD (96 atoms): 1,034 s on 8 vCPUs (Intel Xeon).", "PBEsol single points in our DFT code, with a search for lower electronic states (96 atoms): 331 s on 8 vCPUs (Intel Xeon).", "the phases, bands and saddle relaxed again in LDA, in our DFT code, with steps from PET-MAD (96 atoms): 3,367 s on 8 vCPUs (Intel Xeon).", "LDA single points in our DFT code, with a search for lower electronic states (96 atoms): 233 s on 8 vCPUs (Intel Xeon).", "HSE06 single points in our DFT code, with a search for lower electronic states (96 atoms): 2,000 s on 16 vCPUs (AMD EPYC)."]}